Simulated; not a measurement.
{"formula": "PrOBr", "space_group": "P4/nmm", "property": "dielectric response", "method": {"name": "r²SCAN perturbation theory, at 0 K", "program": "our DFT code", "known_error": "In our tests against measurements, in r²SCAN, electronic permittivities of main-group and closed-shell compounds were typically 4% too high (65 crystals), and static ones under 20 were 4% off (85, mostly measured at room temperature); in oxides with 4f in the core, three electronic ones were within 7% and four static ones under 30 were 1 to 22% off."}, "notes": ["The indices and the reflectance, at normal incidence, hold well below the gap and above the vibrations, and the polarisability is by Clausius and Mossotti's relation. A single permittivity is a mean over directions, and the single index and the reflectance follow from the mean electronic permittivity. The principal indices are listed lowest first, and the birefringence is their spread.", "Tensors have x along a and y in the plane of a and b, and a Born tensor is that of the atom at its site's listed position, with a row for each direction of the field.", "The listed frequencies are harmonic, at Γ and transverse, with each degenerate set given once. Stability away from Γ wasn't calculated.", "The remaining notes are on the crystal's structure and ground state.", "Pr is calculated as trivalent, with its 4f electrons held in the core, so their moment and levels are left out. Its PAW file is pslibrary's, regenerated with an added f projector that was set by agreement with VASP.", "Pr's filled 4f level can really lie above the anions' bands, and narrow the gap greatly.", "The gap in r²SCAN is usually too narrow, unless a real 4f level lies inside it."], "caution": "The crystal's structure or ground state is in some doubt; see the notes after the results.", "structure": {"origin_choice": 2, "cell": {"a": 4.088, "c": 7.762}, "sites": [["Pr", "2c", 0.25, 0.25, 0.1546], ["O", "2a", 0.75, 0.25, 0], ["Br", "2c", 0.25, 0.25, 0.6455]], "relaxed_in": "r²SCAN", "starting_structure": "a measured one from the Crystallography Open Database"}, "values": {"static_permittivity": 12.6, "electronic_permittivity": 4.26, "ionic_permittivity": 8.33, "refractive_index": 2.06, "principal_refractive_indices": [2.002, 2.095, 2.095], "birefringence": 0.093, "reflectance_below_the_gap": 0.121, "electronic_polarisability_Å3_per_formula_unit": 8.07, "static_permittivity_tensor": [[14.2, 0, 0], [0, 14.2, 0], [0, 0, 9.37]], "electronic_permittivity_tensor": [[4.39, 0, 0], [0, 4.39, 0], [0, 0, 4.01]], "born_charges_e": [{"site": "Pr", "mean": 4.05, "tensor": [[4.36, 0, 0], [0, 4.36, 0], [0, 0, 3.42]]}, {"site": "O", "mean": -2.7, "tensor": [[-2.95, 0, 0], [0, -2.95, 0], [0, 0, -2.19]]}, {"site": "Br", "mean": -1.35, "tensor": [[-1.41, 0, 0], [0, -1.41, 0], [0, 0, -1.23]]}], "infrared_active_frequencies_cm-1": [87, 101, 340, 477], "permittivity_that_each_adds": [3.7, 1.41, 2.85, 0.38], "other_optical_frequencies_cm-1": [100, 119, 127, 191, 358, 469], "highest_polar_longitudinal_frequency_cm-1": 543}, "ground_state": {"method": "r²SCAN", "program": "our DFT code", "energy_above_hull_meV_per_atom": 0, "magnetic_order_without_4f_moments": "none"}, "notes_on_the_results": {"notes": ["Of the 8.33 that the ions add to the mean permittivity, 3.70 comes from the vibration at 87 cm⁻¹ (kinetic energy 66% Br and 32% Pr), 2.85 from that at 340 cm⁻¹ (91% O) and 1.41 from that at 101 cm⁻¹ (65% Br and 34% Pr). The polar vibrations' mean frequency, weighted by what each adds and taken over inverse squares, is 113 cm⁻¹.", "The lowest optical vibration's kinetic energy is 66% Br and 32% Pr, and the highest one's 93% O.", "The structure's symmetry forbids piezoelectricity.", "The remaining notes are on the crystal's structure and ground state.", "Its volume ends 5% larger than in the measured structure from which it began, which is beyond the usual error."]}, "run_times": {"this_property": ["Our DFT code, r²SCAN DFPT Γ-point phonons, permittivity and Born charges with their ground state (6 atoms, 64 k-points, 64-point k-mesh for the field's response in a reduced basis, 448-point k-mesh for the sum of the electric susceptibility): 2.1 min on 4 vCPUs (Intel Xeon)."]}}